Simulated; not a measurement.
{"formula": "CuInO2", "space_group": "P6_3/mmc", "property": "point defect", "of": {"defect": "Ce on In's site"}, "method": {"name": "r²SCAN supercell at one k-point, searched from several starting structures in PBEsol, corrected for its size, and set against HSE06's band edges", "program": "VASP 6.6.1, with our DFT code for the band edges and the permittivity, and pydefect 0.10.1 for the correction", "known_error": "Levels of a 4f shell weren't checked against measurement, but in r²SCAN Eu's lay 1.1 and 2.9 eV nearer the valence band, in two crystals, than an empirical model of spectra puts them; formation energies were 0.5 eV off for Schottky and Frenkel pairs, nearly all in halides, and a like calculation of neutral oxygen vacancies was 0.8 eV off."}, "notes": ["Charges from +1 to −1 were calculated, in a supercell of 72 atoms whose images lie 9.9 Å apart. There, at one mean-value k-point, away from Γ, VASP relaxed nine defect structures with PBEsol, and then, with r²SCAN, the best at each charge that the defect held. A relaxation stops, often at its first step in the second functional, once it is predicted to gain under 4 meV more in the first or 8 meV in the second, and that gain is counted. One that runs out of steps may have up to 50 meV left. The size correction (after Kumagai and Oba) uses a static permittivity of 6.7 to 9.0 by axis.", "Only the nearest neighbours are listed, so longer bonds may be left out.", "The remaining notes are on the crystal's structure and ground state.", "r²SCAN binds monovalent Cu in oxides too weakly against divalent Cu and the metal, by about 0.1 eV for each Cu atom in our test against measurement. So it makes Cu₂O unstable against CuO and Cu, though the real one is stable.", "r²SCAN puts Cu's and Ag's filled d levels too high, so such a compound's gap is typically 0.8 to 1.5 eV too narrow, and can close."], "caution": "Some of these results are doubtful; see the notes after them.", "structure": {"cell": {"a": 3.307, "c": 11.545}, "sites": [["Cu", "2c", "1/3", "2/3", 0.25], ["In", "2a", 0, 0, 0], ["O", "4f", "1/3", "2/3", 0.0916]], "relaxed_in": "r²SCAN", "starting_structure": "a calculated one from the Open Quantum Materials Database"}, "values": {"stable_charges": null, "transition_levels": null, "formation_energy_with_fermi_level_at_valence_band_top_eV": null, "formation_energy_with_fermi_level_in_mid_gap_eV": null}, "ground_state": {"method": "r²SCAN", "program": "our DFT code", "energy_above_hull_meV_per_atom": 21, "magnetic_order": "none"}, "notes_on_the_results": {"notes": ["The band edges are HSE06's, by our DFT code, 1.7 eV apart. Aligned by the mean electrostatic potential, HSE06's valence-band top lies 0.79 eV below r²SCAN's, and its conduction-band bottom 0.20 eV above r²SCAN's, whose gap is 0.69 eV with the supercell's settings. Unless it is said below, a deep level stays put while those edges move, so its depth changes by that edge's shift.", "The defect's levels aren't settled, since at a charge of 0 a run didn't finish or didn't settle.", "The study goes on without counting those runs of the defect, so none of the numbers below is settled. As the Fermi level rises through the gap, the defect's charge goes from +1 to 0. (+1/0) lies 0.86 eV above the valence-band top and 0.82 eV below the conduction-band bottom: its electron traps itself on a single Ce (one with 6 O neighbours). That comes from the closed shell's own orbital, counted from the band edge, which avoids the self-interaction that spreads such a carrier. This level moves with that edge, so HSE06's shift is no part of its depth. A missing state could only deepen the donor level.", "At a charge of +1, it has 6 O at 2.28 Å, where In had 6 O at 2.18 Å. At a charge of 0 the defect has the trapped electron. 99% of its orbital is on one Ce. The Ce's 6 bonds to O, of 2.28 Å, lengthen by 0.03 Å.", "Formation energy, not settled: 1.33 eV with the Fermi level in mid-gap (0.49 eV at the valence-band top and 1.35 eV at the conduction-band bottom), under the conditions of growth that favour the defect most, with chemical potentials, counted from the elements at 0 K, of −8.07 eV for Ce and −2.31 eV for In, in equilibrium with elemental Cu, solid CuO from the Materials Project, solid In₂O₃ from the Materials Project and solid CeO₂ from the Materials Project. These energies put the crystal 21 meV per atom above its competing phases of other formulas, which is within the functional's error, so it is taken as level with them, which narrows the chemical potentials' range or fixes them.", "At a charge of 0 the defect can capture a hole from the valence-band top, which frees 0.86 eV. Its luminescence isn't settled, since its levels aren't, so these numbers are only for information. The atoms then move, by 0.7 amu^½ Å in mass-weighted distance, and give 0.19 eV to phonons, so the emission peaks at 0.67 eV. Of that relaxation, 0.11 eV is the correction for the cell's size, mostly for the ions' polarisation beyond it. The motion and its forces are only those within the cell. By the forces that set off that motion, the phonons' mean energy is 54 meV, and so the Huang–Rhys factor is 3.6. That makes the band 0.24 eV wide at half its height in the cold, and 0.27 eV at 300 K. The two states' parabolas cross 0.57 eV up, which is the classical barrier to capture without light. Any error in HSE06's gap passes into these energies.", "At a charge of 0 at least one starting structure didn't settle, or rearranged the whole cell, and is left out. Where Ce has a partly filled d or f shell, its levels are less sure, since r²SCAN misplaces such a shell. Spin–orbit coupling is left out, though it is strong in the f shell of Ce. At a charge of −1 the extra electrons spread widely from each of the search's usual starting structures that settled in PBEsol, whose conduction band lies too low. So three distorted starting structures were relaxed again at a k-point where that band lies 1.09 eV higher. None gave a settled structure with those electrons localised in the gap. A DX centre isn't ruled out."]}, "run_times": {"this_property": ["Our DFT code, r²SCAN single point (8 atoms, 98 k-points): 5 s on 4 vCPUs (AMD EPYC).", "Our DFT code, HSE06 single point with band energies (8 atoms, 192 k-points, bands at 2 k-points): 37 s on 16 vCPUs (AMD EPYC).", "Our DFT code, r²SCAN single point with band energies (8 atoms, 243 k-points, bands at 4 k-points): 5 s on 4 vCPUs (AMD EPYC).", "Our DFT code, r²SCAN DFPT Γ-point phonons, permittivity and Born charges with their ground state (8 atoms, 300 k-points, further k-points of its own for the field's response): 36 s on 16 vCPUs (AMD EPYC).", "pydefect, finite-size charge corrections, 16 runs: 2 to 3 s each on 4 vCPUs, summing to 39 s.", "Its runs, timed or not, include those on the perfect crystal, and any on an element, but not those behind its hull of competing phases."]}}